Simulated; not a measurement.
{"formula": "Y3BeCrS7", "space_group": "P6_3", "property": "refractive index and optical absorption", "method": {"name": "r²SCAN by independent particles, moved to HSE06's gap, without excitons, local fields, phonons or spin–orbit coupling", "program": "dft", "known_error": "We have no test on magnets, and in our tests on 54 other crystals with direct gaps over 1.2 eV, it missed the refractive index measured below the gap by 3% on average."}, "notes": ["In a magnet one shift for all transitions is crude, and those within an ion's own shell, which colour many such crystals, are missing.", "HSE06 can open a false gap in a magnetic chalcogenide, pnictide or intermetallic compound of V, Cr, Fe, Co or Ni that is really a metal, or make a real gap far too wide: in one of our tests three times the measured one.", "The onsets share the error of HSE06's gap. In our tests on 44 magnetic insulators of 3d metals, HSE06 missed the measured gap, mostly an edge of absorption, by 0.7 eV on average, and was usually too wide.", "The remaining notes are on the crystal's structure and ground state.", "r²SCAN can choose the wrong magnetic order, or give one to a crystal that really has none."], "caution": "The crystal's structure or ground state is in some doubt; see the notes after the results.", "structure": {"cell": {"a": 9.592, "c": 6.021}, "sites": [["Y", "6c", 0.1534, 0.3952, 0], ["Be", "2b", "1/3", "2/3", 0.4135], ["Cr", "2a", 0, 0, 0.3311], ["S", "2b", "1/3", "2/3", 0.7634], ["S", "6c", 0.0957, 0.2266, 0.5875], ["S", "6c", 0.1017, 0.5806, 0.279]], "relaxed_in": "r²SCAN", "starting_structure": "a calculated one from the Materials Project"}, "values": {"refractive_index_at_long_wavelengths": 2.61, "electronic_permittivity": 6.81, "refractive_index_at_589_nm": 2.89, "refractive_index_at_589_nm_by_polarisation": {"across c": 2.84, "along c": 2.99}, "birefringence_at_long_wavelengths": 0.062, "birefringence_at_589_nm": 0.153, "abbe_number": null, "onset_of_direct_absorption_at_1_per_μm_eV": 2.17, "onset_above_band_gap_eV": 0.05, "onset_of_direct_absorption_at_10_per_μm_eV": 3.16, "direct_absorption_at_589_nm_per_μm": 0, "efficiency_of_an_ideal_solar_cell_0.5_μm_thick_by_direct_absorption_percent": 18.4}, "ground_state": {"method": "r²SCAN", "program": "dft", "energy_above_hull_meV_per_atom": 48, "magnetic_order": "antiferromagnetic"}, "notes_on_the_results": {"notes": ["Every transition is moved up by 0.66 eV, which makes the least direct gap 2.13 eV, as in HSE06. That is also its band gap, to within 0.02 eV.", "The transition across r²SCAN's least direct gap, at Γ, is weak: its Kane energy 2|p|²/m is 0.19 eV, as a mean over polarisations (0.29 across c and 0.00 along c). That is summed over the 2 transitions within about 0.03 eV of the lowest. The first transition at that point whose mean Kane energy is 1 eV or more lies 1.23 eV higher.", "The polarisations' onsets lie close together: their spread, from where one reaches 1 per μm to where all do, is 0.05 eV.", "Up to 9 eV, the mean ε₂, smoothed, has a peak of 8.4 at 5.8 eV.", "The mean index rises by 0.1798 from 656 to 486 nm, for an Abbe number of 10.6, which doesn't count, since the crystal absorbs at or near those wavelengths.", "Sunlight (AM1.5G) offers 12.1 mA/cm² above the band gap of 2.12 eV, of which a film 500 nm thick on a mirror, with no reflection at its front, absorbs 11.0. With only the radiative loss of a perfect absorber with that gap, a film's efficiency would be 18.4%.", "The remaining notes are on the crystal's structure and ground state.", "Without a U, the gap in r²SCAN of a compound with moments on an open d shell can be several times too narrow."]}, "run_times": {"this_property": ["HSE06 single point with band energies (24 atoms, 36 k-points, bands at 3 k-points, spin-polarised): 3.2 min on 16 vCPUs (AMD EPYC).", "r²SCAN single point with independent-particle optics, 2 runs (24 atoms, 96 k-points, spin-polarised): 58 s (1 k-point for the optics, 74 empty bands) and 27 min (132 empty bands) on 16 vCPUs (AMD EPYC).", "Together these used 8.2 vCPU-hours."]}}